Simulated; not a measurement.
{"formula": "Ag14InAl", "space_group": "Amm2", "property": "Bader charges", "method": {"name": "r²SCAN, with Bader's analysis of the density", "program": "our DFT code", "known_error": "In our tests on over 100 crystals, our DFT code's and VASP's mean charges of an element differed by 0.01 e in the median, and by about 0.3 e at most, in perchlorates, where our DFT code's match a calculation with all the electrons."}, "notes": ["Sites are numbered by element in the order of the structure's list, and are given only where an element's atoms differ by 0.05 e or more.", "A Bader charge is not an oxidation state: in a salt it's usually smaller, and in an alloy it also counts how the atoms share the space.", "Our own script averages the atoms' charges, and gives any maximum of the density on a bond between two like atoms of a non-metal or metalloid to those atoms.", "Electrons between the atoms, as in an electride, count as an atom's unless the density has a maximum there."], "structure": {"cell": {"a": 9.493, "b": 5.864, "c": 10.03}, "sites": [["Ag", "2a", 0, 0, 0], ["Ag", "2a", 0, 0, 0.5004], ["Ag", "4c", 0.245, 0, 0.1685], ["Ag", "4c", 0.2518, 0, 0.6701], ["Ag", "4d", 0, 0.2484, 0.7505], ["Ag", "4e", 0.5, 0.2486, 0.0881], ["Ag", "8f", 0.2502, 0.2464, 0.9188], ["In", "2b", 0.5, 0, 0.3379], ["Al", "2b", 0.5, 0, 0.838]], "relaxed_in": "r²SCAN", "starting_structure": "a calculated one from the Alexandria database"}, "values": {"mean_charges_e": {"Ag": -0.08, "In": 0.28, "Al": 0.84}, "charges_of_unlike_sites_e": {"Ag1": -0.01, "Ag2": -0.02, "Ag3": -0.02, "Ag4": -0.07, "Ag5": 0.0, "Ag6": -0.21, "Ag7": -0.12}, "mean_basin_volumes_Å3": {"Ag": 17.7, "In": 18.5, "Al": 13.1}}, "ground_state": {"method": "r²SCAN", "program": "our DFT code", "energy_above_hull_meV_per_atom": 27, "magnetic_order": "none"}, "run_times": {"this_property": ["Our DFT code, r²SCAN single point with Bader charges (16 atoms, 864 k-points): 70 s on 16 vCPUs (Intel Xeon)."]}}